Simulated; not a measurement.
{"formula": "V2Mn4Al3", "space_group": "P-3m1", "property": "magnetocrystalline anisotropy and orbital moments", "method": {"name": "r²SCAN with spin–orbit coupling, in the projected form, by second variation, summed by tetrahedra", "program": "dft", "known_error": "On 20 ferromagnetic metals in our tests, given their measured structures and orders, it had the measured easy direction for 16 and the anisotropy constant within a factor of two for 10, but another order can reverse its sign. r²SCAN has no unique form for spins that can tilt. On 60 random magnets with small cells, in the DFT code but with smearing, older PAW data and coarser k-meshes, the spin–orbit part in its multicollinear form, which we trust less, differed from the projected form's by a median of 21%, and had the other sign for 6. In the projected form, second variation came within 10% of self-consistent runs for 56 of the 58 of those that had both."}, "notes": ["These values belong to the calculated collinear order, which may well not be the real one, and another order would have others.", "The anisotropy is for 0 K, and includes the dipolar energy. We haven't tested the orbital moments against measurements.", "The remaining notes are on the crystal's structure and ground state.", "r²SCAN can give a metal moments that are too large, or that the real one lacks, and can choose the wrong order.", "r²SCAN's large moments on Mn made several metals' volumes over 5% too large in our tests."], "values": {"anisotropy_constant_MJ_per_m3": -0.3, "anisotropy_energy_meV_per_magnetic_atom": -0.04, "easy_plane_at_right_angles_to": "c", "direction_is_clear_of_the_k_point_error": true, "orbital_moments_μB": {"spins along c": {"V": -0.021, "Mn1": 0.012, "Mn2": 0.008}, "spins along a": {"V": -0.019, "Mn1": 0.013, "Mn2": 0.011}}}, "structure": {"cell": {"a": 4.28, "c": 7.915}, "sites": [["V", "2d", "1/3", "2/3", 0.2193], ["Mn", "2c", 0, 0, 0.3337], ["Mn", "2d", "1/3", "2/3", 0.8914], ["Al", "1a", 0, 0, 0], ["Al", "2d", "1/3", "2/3", 0.5671]], "relaxed_in": "r²SCAN", "starting_structure": "a calculated one from the Alexandria database"}, "ground_state": {"method": "r²SCAN", "program": "dft", "energy_above_hull_meV_per_atom": 15, "magnetic_order": "antiferromagnetic"}, "notes_on_the_results": {"notes": ["In the calculated order, spins are opposed in all of the Mn2–V pairs at 2.60 Å and in all at 2.62 Å. An element's sites are numbered as they come in the structure. The real crystal's pattern can be another.", "Spin–orbit coupling is added to the collinear state by second variation. In r²SCAN the spin moments within atomic spheres are V ±1.94, Mn1 ±3.27, Mn2 ±3.29, Al1 ±0.03 μB. The magnetic atoms are taken to be those of V, Mn1 and Mn2.", "The spins lie in the plane at right angles to c. Along c they cost 0.0396 meV per magnetic atom more, so K = −0.303 MJ/m³, to within about 0.006 from the k-points and how they are summed.", "In meV per magnetic atom, the energy along a less that along c is made of −0.0128 from spin–orbit coupling in second variation with smearing, −0.0016 from removing the smearing and −0.0251 from the dipolar fields between the atoms (without a sample's shape). Half the change in each element's spin–orbit energy is V −0.0007, Mn −0.0127, Al +0.0008. That splits what two elements cause together equally between them, and would add up to the first part if second order were exact.", "Orbital moments are means over a site's atoms, projected on orthogonalised (Löwdin) atomic orbitals, in second variation, and positive where parallel to the atom's spin.", "The dipolar part is summed over the spin density of the run without spin–orbit coupling. It leaves out each atom's field on itself, taking an atom to be all the points that lie nearest to it. With touching spheres as the atoms, it would be −0.0249 meV per magnetic atom, in place of −0.0251.", "In its projected form, r²SCAN sees the spin density only along the direction that is being tested, so a tilt of the spins away from that direction has no exchange field.", "The finest k-mesh has 1,800 points. The directions' energies are summed on it by tetrahedra, which have no smearing but converge more slowly with the k-mesh. The density, the spin and orbital moments and the elements' shares have a Gaussian smearing of 0.1 eV. The PAW data and the cutoff, of 528 eV, are the defaults of the DFT code."]}, "run_times": {"this_property": ["r²SCAN single point (18 atoms, 225 k-points, spin-polarised): 45 s on 4 vCPUs (Intel Xeon).", "NumPy and SciPy, dipolar sum over the spin density: 15 s on 4 vCPUs (Intel Xeon).", "r²SCAN single point with force-theorem magnetic anisotropy, continued from the converged state (18 atoms, 225 k-points, 1,800-point k-mesh for the non-self-consistent bands, spin-polarised): 5.6 min on 4 vCPUs (Intel Xeon).", "Together these used 27 vCPU-minutes."]}}